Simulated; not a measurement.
{"formula": "Co6NiPd", "space_group": "C2/m", "property": "plasma frequency and Fermi velocity", "method": {"name": "r²SCAN", "program": "The DFT code and BoltzTraP2 26.3.1", "known_error": "In our tests on 28 metals, its plasma frequencies missed the measured ones by 13% in the median and were mostly too high, most of all in the magnets Fe and FeSn, at 1.7 and 2.6 times the measured."}, "notes": ["BoltzTraP2 interpolated the bands from 5207 irreducible k-points. The sums over the Fermi surface are at 300 K, without spin–orbit coupling. The plasma frequency is Drude's, unscreened. All electrons are taken to have one mean free path λ, which isn't calculated. Correlations that make electrons heavier are left out.", "These are the figures of the magnetic order that is given, and can change much with that order.", "The remaining notes are on the crystal's structure and ground state.", "r²SCAN puts the magnetic metals Cr, Fe and Co too low in energy beside many of their compounds, so one that has been made can seem unstable, most of all where that element is among its competing phases.", "r²SCAN can give a metal moments that are too large, or that the real one lacks, and can choose the wrong order."], "values": {"plasma_frequency_eV": 6.31, "rms_fermi_velocity_1e5_m_per_s": 5.38, "resistivity_times_mean_free_path_1e-16_ohm_m2": 8.56, "lowest_plasma_frequency_eV": 6.1, "highest_plasma_frequency_eV": 6.43, "resistivity_times_mean_free_path_along_best_axis_1e-16_ohm_m2": 8.01, "resistivity_times_mean_free_path_along_worst_axis_1e-16_ohm_m2": 9.13, "spin_polarisation_of_current_percent": 59}, "structure": {"cell": {"a": 7.909, "b": 3.586, "c": 7.182, "beta": 116.82}, "sites": [["Co", "4i", 0.2444, 0, 0.3619], ["Co", "4i", 0.2541, 0, 0.8841], ["Co", "4i", 0.4976, 0, 0.7576], ["Ni", "2a", 0, 0, 0], ["Pd", "2c", 0, 0, 0.5]], "relaxed_in": "r²SCAN", "starting_structure": "a calculated one from the Alexandria database"}, "ground_state": {"method": "r²SCAN", "program": "dft", "energy_above_hull_meV_per_atom": 48, "magnetic_order": "ferromagnetic"}, "notes_on_the_results": {"notes": ["The plasma frequency is 6.43 eV along b, 6.39 at 10° from [10−1] and 6.10 at 16° from [101], with a root mean square of 6.31.", "The resistivity times λ is 8.01 × 10⁻¹⁶ Ω m² along b, 8.60 at 2° from [10−1] and 9.13 at 4° from [101], with a harmonic mean of 8.56.", "The mean plasma frequency is 5.62 eV for the majority spin and 2.86 eV for the minority spin, which add in squares. In these sums the two spins have 0.13 and 0.47 states per eV and atom, with root-mean-square velocities of 10.2 and 2.76 × 10⁵ m/s. With one relaxation time, the current's spin polarisation is 59%, in favour of the majority spin."]}, "run_times": {"this_property": ["r²SCAN single point with band energies, 22 runs (8 atoms, 1,024 k-points, spin-polarised): from 30 s (bands at 442 k-points) to 55 s (bands at 434 k-points) on 16 vCPUs (AMD EPYC), summing to 15 min.", "BoltzTraP2, band interpolation and Boltzmann transport, 3 runs (8 atoms, 17 bands): from 33 s (608 irreducible k-points) to 62 s (1,769 irreducible k-points) on 4 vCPUs (AMD EPYC), summing to 2.2 min.", "BoltzTraP2, band interpolation and Boltzmann transport (8 atoms, 17 bands, 5,207 irreducible k-points): 2.9 min on 32 vCPUs (AMD EPYC).", "Together these used 5.8 vCPU-hours."]}}